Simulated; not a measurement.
{"formula": "NdGaO3", "space_group": "Pnma", "property": "the optical frequencies, with the atoms that move in each", "method": {"name": "lattice dynamics at Γ, starting from the crystal as relaxed in r²SCAN+D3", "program": "our DFT code", "run_in": "r²SCAN+D3", "as_run": ["Our DFT code calculated the vibrations at Γ by perturbation theory in r²SCAN+D3, for the relaxed crystal."], "in_general": "The harmonic frequencies at the zone centre of the primitive cell are calculated in the ground state's own method and magnetic order, for a metal or an insulator. They leave out the longitudinal shift, anharmonicity and the rest of the zone, so they can't show that a crystal is stable. Against 15 or more crystals' measurements, r²SCAN's and HSE06's highest frequency was typically 2 or 3% off, more if soft. Our DFT code gives the force constants, or VASP the forces on displaced atoms, from which our own scripts take them. The scripts impose the crystal's symmetry and the acoustic sum rule, and find the modes.", "caveats": ["Our PAW files hold the 4f electrons of Nd in the core, as those of a trivalent ion, so its 4f moments and levels are left out unless a method treats that shell by name."]}, "notes": ["Our DFT code calculated the vibrations at Γ by perturbation theory in r²SCAN+D3, for the relaxed crystal."], "values": {"lowest_optical_vibration_at_Γ_in_cm⁻¹": 96, "highest_vibration_at_Γ_without_the_longitudinal_shift_in_cm⁻¹": 707}, "structure": {"cell": {"a": 5.494, "b": 7.699, "c": 5.422}, "sites": [["Nd", "4c", 0.0433, 0.25, 0.4897], ["Ga", "4a", 0, 0, 0], ["O", "4c", 0.4832, 0.25, 0.5796], ["O", "8d", 0.2124, 0.5427, 0.7131]], "relaxed_in": "r²SCAN+D3", "starting_structure": "a measured one from the Crystallography Open Database"}, "notes_on_the_results": {"notes": ["Optical vibrations at Γ in cm⁻¹, each with the element that has the largest share of its kinetic energy: 96 (89% Nd), 98 (92% Nd), 113 (98% Nd), 120 (79% Nd), 122 (77% Nd), 150 (99% Nd), 152 (89% Nd), 158 (100% Nd), 168 (79% Ga), 171 (76% Ga), 174 (92% Nd), 180 (42% Nd), 181 (43% Ga), 183 (41% Ga), 197 (95% Ga), 203 (99% O), 232 (84% O), 232 (100% O), 245 (73% Ga), 260 (71% Ga), 274 (57% O), 276 (61% Ga), 285 (63% O), 288 (69% O), 297 (72% Ga), 299 (60% Ga), 300 (100% O), 301 (65% Ga), 308 (72% Ga), 322 (66% O), 341 (99% O), 346 (97% O), 353 (84% O), 357 (75% O), 361 (95% O), 366 (90% O), 376 (98% O), 385 (88% O), 412 (100% O), 413 (100% O), 417 (100% O), 438 (90% O), 456 (99% O), 462 (96% O), 467 (100% O), 479 (100% O), 528 (100% O), 538 (88% O), 557 (96% O), 563 (97% O), 576 (97% O), 586 (97% O), 589 (97% O), 609 (98% O), 632 (98% O), 680 (100% O), 707 (100% O). In a polar crystal these are the transverse frequencies.", "Each element's frequency in cm⁻¹, if one of its atoms moved in every primitive cell, all in step, with the other atoms held, as a root mean square over sites and directions: Nd 154, Ga 260 and O 440. The root mean square of all the frequencies at Γ, with the three acoustic ones as zero, is 367 cm⁻¹."]}, "run_times": {"this_calculation": ["Our DFT code, r²SCAN+D3 DFPT Γ-point phonons with their ground state (20 atoms, 36 k-points): 2.0 min on 16 vCPUs (AMD EPYC)."]}}